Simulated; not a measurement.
{"formula": "Na2CaZn2Se4", "space_group": "C2/m", "property": "band gap", "method": {"name": "HSE06, without phonons or spin–orbit coupling, but for the values that name the coupling", "program": "dft", "known_error": "In our tests on 150 semiconductors to which it gave 1 to 4 eV, HSE06 missed the measured gap by 0.3 eV on average, and was up to about 1 eV too narrow in ionic ones."}, "notes": ["Coordinates of k are in the reciprocal axes of the conventional cell."], "structure": {"cell": {"a": 15.559, "b": 3.993, "c": 7.929, "beta": 118.37}, "sites": [["Na", "4i", 0.1145, 0, 0.5633], ["Ca", "2a", 0, 0, 0], ["Zn", "4i", 0.3288, 0, 0.0273], ["Se", "4i", 0.2223, 0, 0.1916], ["Se", "4i", 0.497, 0, 0.2613]], "relaxed_in": "r²SCAN+rVV10", "starting_structure": "a calculated one from the Alexandria database"}, "values": {"band_gap_eV": 2.59, "gap_type": "indirect", "valence_top_at": "zone-boundary point k = (1, 0, −0.5)", "conduction_bottom_at": "Γ", "least_direct_gap_eV": 2.65, "least_direct_gap_at": "Γ", "band_gap_with_spin_orbit_eV": 2.58}, "ground_state": {"method": "r²SCAN+rVV10", "program": "dft", "energy_above_hull_meV_per_atom": 57, "band_gap_eV": 2.1, "magnetic_order": "none"}, "notes_on_the_results": {"notes": ["The gap with spin–orbit coupling is HSE06's, less the 0.01 eV that the coupling takes from the gap in r²SCAN on this structure.", "In r²SCAN the coupling makes the gap direct."]}, "run_times": {"this_property": ["HSE06 single point with band energies (9 atoms, 48 k-points, bands at 3 k-points): 25 s on 16 vCPUs (Intel Xeon).", "r²SCAN single point, 2 runs (9 atoms): 15 s (48 k-points) and 25 s (200 k-points) on 4 vCPUs (Intel Xeon).", "r²SCAN single point with band energies, 2 runs (9 atoms, 48 k-points): 16 s (bands at 18 k-points) and 34 s (bands at 87 k-points) on 4 vCPUs (Intel Xeon).", "r²SCAN+SOC single point with band energies (9 atoms, 48 k-points, with a search for the band edges over many further k-points): 19 s on 16 vCPUs (Intel Xeon).", "Together these used 18 vCPU-minutes.", "Of these, the runs added for a study of the band edges with spin–orbit coupling (methods run: r²SCAN, r²SCAN+SOC) used 11 vCPU-minutes.", "A calculation may also rest on runs that weren't added for it."]}}